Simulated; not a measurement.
{"formula": "BaNiF5", "space_group": "P2_12_12_1", "property": "magnetic ordering temperature, exchange couplings and magnons", "method": {"name": "r²SCAN+U (U = 2.4 eV on Ni) fit to collinear orders' energies, with a classical Monte Carlo", "program": "The DFT code and UppASD 6.0.2", "known_error": "On oxides and fluorides with a U it was mostly too low, and came within a quarter of the measured ordering temperature for 7 of 9 in our first test but only 1 of 11 in a second, where it gave 0.1 to 2 times the measured one, and it was far too high for a ferromagnetic iodide."}, "notes": ["The couplings are from the energies of collinear orders, with the relaxed crystal held. 15 runs were made, in cells of up to 56 atoms. The k-meshes have 12 to 24 points.", "The Curie–Weiss temperature is much rougher than an ordering temperature, and can have the wrong sign where couplings compete.", "A coupling's neighbours are the number of such pairs that an atom of its first site has, on average.", "With the same couplings, quantum spins S would have mean-field and Curie–Weiss temperatures (S + 1)/S times as large as these classical ones.", "With a U the couplings and magnons may still be too strong. Classical spins order too low, which can hide that in the temperature.", "The remaining notes are on the crystal's structure and ground state.", "In our tests on five chlorides and bromides, the gap in r²SCAN with a U was up to 1.5 eV too narrow. We have tested no fluoride, whose gap may be several eV too narrow.", "r²SCAN+U can choose the wrong magnetic order, or give one to a crystal that really has none."], "structure": {"cell": {"a": 4.801, "b": 5.72, "c": 13.809}, "sites": [["Ba", "4a", 0.2295, 0.1433, 0.1599], ["Ni", "4a", 0.1562, 0.1313, 0.4166], ["F", "4a", 0.0055, 0.8983, 0.4859], ["F", "4a", 0.0451, 0.8737, -0.0009], ["F", "4a", 0.1402, 0.6343, 0.1645], ["F", "4a", 0.1892, 0.1038, 0.8269], ["F", "4a", 0.208, 0.6298, 0.844]], "relaxed_in": "r²SCAN+U (U = 2.4 eV on Ni)", "starting_structure": "a guess, made by putting other elements into another crystal's structure, and relaxing or resizing it with learned potentials"}, "values": {"curie_temperature_K": 18, "mean_field_temperature_K": 41, "curie_weiss_temperature_K": 41, "model_keeps_the_order": true, "magnon_bandwidth_meV": 42, "spin_wave_stiffness_meV_Å2": 31, "exchange_stiffness_pJ_per_m": 0.13, "mean_spins_with_what_they_induce_μB": {"Ni": 1.0}, "chief_couplings": [{"pair": "Ni–Ni", "distance_Å": 3.59, "neighbours": 2, "J_meV": 4.62}, {"pair": "Ni–Ni", "distance_Å": 4.8, "neighbours": 2, "J_meV": 0.12}, {"pair": "Ni–Ni", "distance_Å": 5.62, "neighbours": 2, "J_meV": 0.57}, {"pair": "Ni–Ni", "distance_Å": 6.35, "neighbours": 2, "J_meV": 0.04}]}, "ground_state": {"method": "r²SCAN+U", "program": "dft", "energy_above_hull_meV_per_atom": 0, "magnetic_order": "ferromagnetic"}, "notes_on_the_results": {"notes": ["They are fitted to E = −Σ J e·e over pairs of unit vectors, so a positive J favours parallel spins. There are 7 couplings, out to 7.1 Å, which take in those of longer bonds. Of the couplings, 3 are too small to tell from none, and taken as none. The fit misses the energies by 0.04 meV per spin, where those energies span 11 meV per spin.", "All of one atom's couplings add up to: Ni +10.7 meV.", "In the model this order is stable against every small turn, so no spiral, canting or other order lies lower.", "The magnons are from linear spin-wave theory without anisotropy. Their stiffness is the geometric mean of three principal values that run from 10.0 to 60 meV Å²."]}, "run_times": {"this_property": ["r²SCAN+U single point, 14 runs (spin-polarised): from 18 s (28 atoms, 24 k-points) to 53 s (56 atoms, 15 k-points) on 16 vCPUs (AMD EPYC), summing to 8.1 min.", "r²SCAN+U single point (28 atoms, 24 k-points, spin-polarised): 59 s on 4 vCPUs (AMD EPYC).", "UppASD, classical Heisenberg Monte Carlo temperature scan with the model's ground state and spin waves (4 spins and 16 couplings per cell, supercells of some thousands of spins): 19 s on 16 vCPUs (AMD EPYC).", "Together these used 2.3 vCPU-hours."]}}